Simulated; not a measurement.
{"formula": "K2AgSbS4", "space_group": "Pnn2", "property": "point defect", "of": {"defect": "interstitial S"}, "method": {"name": "HSE06 supercell at one k-point, with the atoms held where r²SCAN+rVV10 left them after a search in PBEsol, and corrected for its size", "program": "VASP 6.6.1, with our DFT code for the band gap and the permittivities, and pydefect 0.10.1 for the correction"}, "notes": ["Charges from +2 to −2 were calculated, in a supercell of 64 atoms whose images lie 12.9 Å apart. There, at one mean-value k-point, away from Γ, VASP relaxed 16 defect structures with PBEsol, and then, with r²SCAN+rVV10, the best at each charge that the defect held. A relaxation stops, often at its first step in the second functional, once it is predicted to gain under 4 meV more in the first or 8 meV in the second, and that gain is counted. One that runs out of steps may have up to 50 meV left. The size correction (after Kumagai and Oba) uses a static permittivity of 8.4 to 8.9 by axis.", "VASP then ran HSE06 on six of the defect's structures and on the perfect cell, with the atoms held. Those are the states that were stable in r²SCAN or might become so, and the hybrid hasn't tested any other charge. The valence-band top is the perfect cell's highest level, moved by r²SCAN's step from its k-point to the true top, and the gap of 2.2 eV is HSE06's by our DFT code. These values leave out spin–orbit coupling, which hardly changes the ground state's gap.", "Each charge's spin was chosen at a k-point that splits degenerate levels, and in PBEsol unless another came close there, so a higher one may be the true one. Only its likeliest places were calculated, so a lower one may have been missed. Only the nearest neighbours are listed, so longer bonds may be left out.", "The remaining notes are on the crystal's structure and ground state.", "r²SCAN+rVV10 puts Cu's and Ag's filled d levels too high, so such a compound's gap is typically 0.6 to 1.1 eV too narrow, and can close."], "caution": "Some of these results are doubtful; see the notes after them.", "structure": {"cell": {"a": 10.212, "b": 10.494, "c": 7.852}, "sites": [["K", "2a", 0, 0, 0], ["K", "2b", 0, 0.5, 0.3376], ["K", "4c", 0.2548, 0.2291, 0.4994], ["Ag", "2a", 0, 0, 0.5125], ["Ag", "2b", 0, 0.5, 0.7968], ["Sb", "4c", 0.2281, 0.7742, 0.5001], ["S", "4c", 0.0449, 0.7974, 0.3196], ["S", "4c", 0.075, 0.2783, 0.8438], ["S", "4c", 0.2145, 0.9486, 0.6881], ["S", "4c", 0.2182, 0.577, 0.64]], "relaxed_in": "r²SCAN+rVV10", "starting_structure": "a measured one from the Crystallography Open Database"}, "values": {"host_band_gap_eV": 2.2, "stable_charges": null, "transition_levels": [{"charges": "+1/0", "above_valence_band_eV": 0.16, "below_conduction_band_eV": 2.04}, {"charges": "0/-2", "above_valence_band_eV": null, "below_conduction_band_eV": null}]}, "ground_state": {"method": "r²SCAN+rVV10", "program": "our DFT code", "energy_above_hull_meV_per_atom": 2, "magnetic_order": "none"}, "notes_on_the_results": {"notes": ["The study in r²SCAN has these doubts. At a charge of −2, but for the move of the conduction-band bottom to HSE06's, electrons are bound hardly more deeply than in the perfect crystal, if at all, and may lie on the host. So that charge isn't counted. Whether a charge more negative than 0 is stable isn't known, since that turns on an energy that this method can't give. The hybrid ran only on its structures, so a level beside a charge of −2 isn't settled here either.", "As the Fermi level rises through the gap, the defect's charge seems to go from +1 to 0, then −2. (+1/0) lies 0.16 eV above the valence-band top and 2.04 eV below the conduction-band bottom. (0/−2) isn't settled, and came out 1.95 eV above the valence-band top and 0.25 eV below the conduction-band bottom. It takes more than one electron at once (negative U), and there the charge −1 lies 0.18 eV higher.", "Counting from the valence-band top, the study from r²SCAN+rVV10's energies, in the same gap, has (+1/0) at 0.34 eV; (0/−2) at 1.74 eV. Not all of that study's levels are settled.", "At a charge of −2, it has 1 S at 2.02 Å, and one S atom has moved 1.2 Å towards it. At a charge of 0, it has 1 S at 2.02 Å, and one Ag atom has moved 0.8 Å away from it. At a charge of +1, with one unpaired electron and 41% of the atoms' spin on one S, it has 1 S at 1.98 Å, and one Ag atom has moved 0.8 Å away from it.", "At a charge of +2 at least one starting structure didn't settle, or rearranged the whole cell, and is left out. That near the conduction-band bottom, and at so high a charge, (0/−2) may not lie in the gap at all, given the error of the correction for the cell's size."], "on_the_method": {"known_error": "This sort of defect wasn't checked systematically, but donors' levels deeper than 0.1 eV were 0.3 eV from measured ones on average, and anion vacancies' 0.5 eV."}}, "run_times": {"this_property": ["Our DFT code, r²SCAN single point (32 atoms, 3×3×3 k-mesh): 34 s on 4 vCPUs (AMD EPYC).", "Our DFT code, r²SCAN single point (32 atoms, 54 k-points): 22 s on 16 vCPUs (AMD EPYC).", "Our DFT code, r²SCAN single point with band energies, 3 runs (32 atoms): from 17 s (36 k-points, bands at 4 k-points) to 43 s (3×3×3 k-mesh, bands at 47 k-points) on 16 vCPUs, summing to 85 s.", "Our DFT code, HSE06 single point with band energies (32 atoms, 12 k-points, bands at 2 k-points): 3.9 min on 32 vCPUs (Intel Xeon).", "Our DFT code, r²SCAN DFPT Γ-point phonons, permittivity and Born charges with their ground state (32 atoms, 24 k-points, further k-points of its own for the field's response): 3.7 min on 16 vCPUs (AMD EPYC).", "pydefect, finite-size charge corrections, 25 runs: 2 to 3 s each on 4 vCPUs, summing to 53 s.", "Its runs, timed or not, include those on the perfect crystal, and the semilocal search for the defect's structures."]}}